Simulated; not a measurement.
{"formula": "Sc6MgZr", "space_group": "P4/mmm", "property": "a calculation that gave no result", "of": {"calculation": "small strains"}, "method": {"name": "small strains, for the crystal as relaxed in r²SCAN", "program": "The DFT code for the ground state"}, "caution": "The crystal's structure or ground state is in some doubt; see the notes after the results.", "structure": {"cell": {"a": 4.635, "c": 9.108}, "sites": [["Sc", "1a", 0, 0, 0], ["Sc", "1b", 0, 0, 0.5], ["Sc", "4i", 0, 0.5, 0.2551], ["Mg", "1c", 0.5, 0.5, 0], ["Zr", "1d", 0.5, 0.5, 0.5]], "relaxed_in": "r²SCAN", "starting_structure": "a calculated one from the Alexandria database"}, "ground_state": {"method": "r²SCAN", "program": "dft", "energy_above_hull_meV_per_atom": 62, "magnetic_order": "antiferromagnetic", "kind_of_order_is_decided_in_this_method": false}, "notes_on_the_results": {"notes": ["A strained cell's electrons did not reach self-consistency.", "The remaining notes are on the crystal's structure and ground state.", "The magnetic order is undecided, since the lowest states are too close to rank with confidence. DFT often gives a metal weak moments that the real one lacks, so this one's may not be real."]}, "run_times": {"this_calculation": ["r²SCAN relaxation in a fixed cell for the elastic constants (16 atoms, 900 k-points, spin-polarised, 4 steps): 14 min on 16 vCPUs (Intel Xeon).", "r²SCAN relaxation in a fixed cell for the elastic constants, with its SCF unconverged, 4 runs (16 atoms, 900 k-points, spin-polarised): from 13 min to 56 min (1 step) on 16 vCPUs (AMD EPYC), summing to 1.8 h.", "Together these used 33 vCPU-hours."]}}